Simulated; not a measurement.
{"formula": "Li2P2Se6", "space_group": "C2/m", "property": "refractive index and optical absorption", "method": {"name": "r²SCAN by independent particles, moved to HSE06's gap, without excitons, local fields, phonons or spin–orbit coupling", "program": "dft", "known_error": "In our tests on 54 crystals with direct gaps over 1.2 eV, it missed the refractive index measured below the gap by 3% on average, while Abbe numbers were about a quarter too high, and absorption near the edge was often only half the measured."}, "notes": ["Local fields, which are strong in a molecule or a molecular ion, would lower the index most along its bonds, and can halve the birefringence.", "The onsets share the error of HSE06's gap. In our tests on 150 semiconductors to which it gave 1 to 4 eV, HSE06 missed the measured gap by 0.3 eV on average, and was up to about 1 eV too narrow in ionic ones.", "Coordinates of k are in the reciprocal axes of the conventional cell.", "The remaining notes are on the crystal's structure and ground state.", "The gap in r²SCAN is typically 20 to 30% too narrow, by our tests."], "values": {"refractive_index_at_long_wavelengths": 2.62, "electronic_permittivity": 6.86, "refractive_index_at_589_nm": 3.04, "refractive_index_at_589_nm_by_polarisation": {"along b": 2.85, "perpendicular to the ab plane": 2.91, "along a": 3.33}, "birefringence_at_long_wavelengths": 0.351, "birefringence_at_589_nm": 0.472, "abbe_number": null, "onset_of_direct_absorption_at_1_per_μm_eV": 2.25, "onset_above_band_gap_eV": 0.31, "onset_of_direct_absorption_at_10_per_μm_eV": 2.48, "direct_absorption_at_589_nm_per_μm": 0, "efficiency_of_an_ideal_solar_cell_0.5_μm_thick_by_direct_absorption_percent": 15.4}, "structure": {"cell": {"a": 11.567, "b": 7.408, "c": 6.788, "beta": 123.65}, "sites": [["Li", "4g", 0, 0.2372, 0], ["P", "4i", 0.1555, 0, 0.5782], ["Se", "4h", 0, 0.2283, 0.5], ["Se", "4i", 0.2058, 0, 0.3129], ["Se", "4i", 0.3229, 0, 0.9442]], "relaxed_in": "r²SCAN", "starting_structure": "a calculated one, made by putting other elements into a structure from the Materials Project or the Crystallography Open Database and relaxing it with the learned potential PET-OMat"}, "ground_state": {"method": "r²SCAN", "program": "dft", "energy_above_hull_meV_per_atom": 31, "magnetic_order": "none"}, "notes_on_the_results": {"notes": ["Every transition is moved up by 0.55 eV, which makes the least direct gap 2.14 eV, as in HSE06. The band gap in HSE06 is 1.95 eV, and without phonons nothing is absorbed between the two.", "The transition across r²SCAN's least direct gap, at a point near k = (0.28, 0, 0.08), is weak: its Kane energy 2|p|²/m is 0.08 eV, as a mean over polarisations. The first transition at that point whose mean Kane energy is 1 eV or more lies 1.12 eV higher.", "Some polarisation reaches 1 per μm at 2.18 eV, and at 2.34 eV all of them do, a spread of 0.16 eV. The first polarisation lies along b and the last at 50° from c, 90° apart.", "Up to 9 eV, the mean ε₂, smoothed by 0.1 eV, has peaks of 8.2 at 3.3 eV, 6.3 at 4.7 eV and 9.9 at 8.0 eV.", "The mean index rises by 0.4874 from 656 to 486 nm, for an Abbe number of 4.2, which doesn't count, since the crystal absorbs at or near those wavelengths.", "Sunlight (AM1.5G) offers 15.8 mA/cm² above the band gap of 1.95 eV, of which a film 500 nm thick on a mirror, with no reflection at its front, absorbs 10.2 by direct transitions. With only the radiative loss of a perfect absorber with that gap, a film's efficiency would be 15.4%."]}, "run_times": {"this_property": ["HSE06 single point with band energies (10 atoms, 4×4×4 k-mesh, bands at 2 k-points): 14 s on 16 vCPUs (AMD EPYC).", "r²SCAN single point with independent-particle optics (10 atoms, 4×4×4 k-mesh, 101 bands, k·p interpolation between the k-points): 32 s on 4 vCPUs (AMD EPYC).", "r²SCAN single point with independent-particle optics (10 atoms, 4×4×4 k-mesh, 1 k-point for the optics, 18 empty bands): 11 s on 4 vCPUs (AMD EPYC).", "Together these used 6.6 vCPU-minutes."]}}